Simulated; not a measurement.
{"formula": "CrNiAl2", "space_group": "P4/mmm", "property": "altermagnetism and spin splitting", "method": {"name": "r²SCAN", "program": "dft", "known_error": "Its classing of a given order agreed with a second analysis for all 137 antiferromagnets in our tests, so it is as sure as the calculated order and structure."}, "notes": ["In the calculated order, spins are opposed in all of the Cr–Cr pairs at 3.22 Å and in none at 4.00 Å. The real crystal's pattern can be another.", "The remaining notes are on the crystal's structure and ground state.", "r²SCAN puts the magnetic metals Cr, Fe and Co too low in energy beside many of their compounds, so one that has been made can seem unstable, most of all where that element is among its competing phases.", "r²SCAN can give a metal moments that are too large, or that the real one lacks, and can choose the wrong order."], "caution": "The crystal's structure or ground state is in some doubt; see the notes after the results.", "values": {"is_altermagnet": false, "largest_spin_moment_within_a_sphere_μB": 2.67}, "structure": {"cell": {"a": 4, "c": 3.218}, "sites": [["Cr", "1a", 0, 0, 0], ["Ni", "1c", 0.5, 0.5, 0], ["Al", "2e", 0, 0.5, 0.5]], "relaxed_in": "r²SCAN", "starting_structure": "a calculated one from the Alexandria database"}, "ground_state": {"method": "r²SCAN", "program": "dft", "energy_above_hull_meV_per_atom": 97, "magnetic_order": "antiferromagnetic", "kind_of_order_is_decided_in_this_method": false}, "notes_on_the_results": {"notes": ["It isn't an altermagnet, since a translation takes one spin's atoms to the other's, which makes the two spins' bands the same at every k-point. None of the orders that were searched is one.", "The remaining notes are on the crystal's structure and ground state.", "Another structure of this formula, one built by analogy with a form of MnNiAl₂, in space group P4/mmm too but with its atoms arranged differently, lies 53 meV per atom below the crystal.", "The magnetic order is undecided, since the lowest states are too close to rank with confidence."]}}